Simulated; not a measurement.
{"fragment": "CH3", "formula": "CH3", "face": "γ-TiAl(110)", "about": "Part of a network of reactions for the thermal atomic layer deposition of TiAl on itself. The slab was cut from the crystal at rev-vdW-DF2's lattice (a = 2.808, c = 4.064 Å), and is 8.4 Å thick, with its lowest 57% of atoms held and Al outermost. Its indices are those of the usual four-atom cell, whose a is √2 times that one. In rev-vdW-DF2 it had the lowest surface energy, by only 1 to 3%, of 8 endings of 5 low-index faces that aren't polar, each in its smallest cell, at chemical potentials midway between those of the film's equilibria with its two neighbouring solids. In rev-vdW-DF2's tests of this slab with Cl, CO and an adatom, a finer k-mesh than the energies' moved an energy of adsorption by up to 0.02 eV (1.3%), a wider cell (where the site was the same) by 0.02 eV (1.4%), and more held layers by 0.09 eV (6.0%), where the percentages are of those energies' mean size. The film is taken to be this form of the crystal, though it may grow in another, or be amorphous. The clean slab has no moment in rev-vdW-DF2, but r²SCAN+rVV10 has a magnetic state that is 5 meV an atom lower, which isn't used.", "method": "Plane-wave PAW DFT. rev-vdW-DF2 made the structures and vibrations, from starts that learned potentials proposed, and r²SCAN+rVV10, optB88-vdW and RPBE are single points on those structures. optB88-vdW is close kin to rev-vdW-DF2, so their agreement shows little, and RPBE has no dispersion, so it binds large fragments too weakly. A star marks what is adsorbed. Each fragment is alone in its cell on a clean face, where a film that grows is crowded and rough. Energies are electronic, with no zero-point energy unless they say so. The slab is Al48Ti36, with its lowest 48 atoms held, in a cell of 1.37 nm² by 25 Å, with a dipole correction. Its k-mesh is 2×2 shifted for structures and 3×3 for energies, which are extrapolated from a Gaussian smearing of 0.2 eV. Each energy had a search for lower electronic states. rev-vdW-DF2's also tested for a magnet, and the other methods have spin only where it found one. Free molecules and solids were relaxed in rev-vdW-DF2 too, in cells and meshes of their own, and each method has one cutoff for them and the slab. Atoms count as bonded within 1.22 times the sum of their covalent radii plus 0.1 Å, and hollows of different stacking aren't told apart. Wavenumbers are with the slab held still, so by the reduced mass the stretch of a bond to one of its atoms is too low, by up to about half where that atom is much the lighter.", "search": "The learned potential PET-MAD relaxed 32 starts, which were made by docking it at random sites. It then tried 16 changes to the lowest. Another learned potential relaxed 96 more starts. DFT relaxed 4 of the proposed structures.", "known_errors": ["Against 9 binding energies of H, O and small molecules on Ru, Rh and Ir, derived from measurements, the mean absolute error was 0.33 eV (29% of the mean size) in rev-vdW-DF2, 0.49 (43%) in r²SCAN+rVV10, 0.33 (29%) in optB88-vdW and 0.29 (25%) in RPBE. In rev-vdW-DF2, all of them were too strong. RPBE's error is mostly that of NH₃ and two alkanes, which it binds too weakly or not at all. In rev-vdW-DF2, 7 differences between them of over 0.2 eV (0.61 on average) were 25% off, and 100% had the right sign. So rev-vdW-DF2 missed our pass mark (0.2 eV and 25%, with differences under 50% off and 85% right in sign). Trends between faces are barely tested. No measured case had a halogen, a precursor or a large ligand, or was on Mo or a compound.", "A random 75 early fragments were searched again, about three times as hard and from another seed. In rev-vdW-DF2 that found a state over 0.1 eV lower (3% of a mean formation energy) in 6 of them, by at most 0.8 eV. The larger ones among them had had about 50 to 65 starts on PET-MAD, where later ones have 112."], "adsorption_energy_eV": {"reaction": "CH3(g) → CH3*", "unpaired_electrons_in_the_gas": 1, "rev-vdW-DF2": -1.87, "r²SCAN+rVV10": -1.69, "optB88-vdW": -1.89, "RPBE": -1.57, "range": "0.32 eV, 18% of their mean size (0.20 eV without RPBE)", "signs": "agree"}, "formation_energy_eV": {"reaction": "CH4(g) → CH3* + 0.5 H2(g)", "rev-vdW-DF2": 0.59, "r²SCAN+rVV10": 0.66, "optB88-vdW": 0.52, "RPBE": 0.8, "range": "0.28 eV, 44% of their mean size (0.14 eV without RPBE)", "signs": "agree"}, "desorption": {"about": "Whole, by detailed balance with an ideal gas, assuming that every collision sticks with no barrier, on 15 sites a nm². It may react sooner. The adsorbate's atoms vibrate harmonically on a rigid slab, with imaginary modes and those under 50 cm⁻¹ raised to that, which understates the entropy of what is loosely bound.", "°C": [200, 300, 400], "rev-vdW-DF2_zero_point_change_on_adsorbing_eV": 0.12, "free_energy_of_adsorption_at_10_Pa_eV": {"rev-vdW-DF2": [-0.74, -0.52, -0.31], "r²SCAN+rVV10": [-0.55, -0.34, -0.12], "optB88-vdW": [-0.75, -0.54, -0.32], "RPBE": [-0.44, -0.22, -0.01]}, "log10_rate_constant_per_s": {"rev-vdW-DF2": [-3.5, -0.3, 2.0], "r²SCAN+rVV10": [-1.6, 1.3, 3.3], "optB88-vdW": [-3.7, -0.4, 1.8], "RPBE": [-0.3, 2.3, 4.2], "range": [3.4, 2.7, 2.4], "range_without_RPBE": [2.1, 1.7, 1.5]}}, "in_rev-vdW-DF2": {"bonded": "C to 1 Al", "bonds_to_the_slab_Å": {"C1–Al(s)": [2.0]}, "own_bonds_Å": {"C1–H2": 1.1, "C1–H3": 1.1, "C1–H4": 1.1}, "bader_charge_e": -0.73, "bader_charges_e": {"C1": -0.69, "H2": -0.01, "H3": -0.01, "H4": -0.01}, "work_function_eV": {"clean": 4.29, "with_it": 4.44}, "largest_move_of_a_slab_atom_Å": 0.37, "wavenumbers_cm-1": "40 72 93 460 602 605 1143 1388 1392 2915 2993 2998", "poses_and_their_eV_above_it_on_the_structures_mesh": [["C to 1 Al", 0.0], ["C to 2 Al", 0.23], ["C to 1 Al and 2 Ti", 0.26]], "structure_Å": "C1 0.00 0.00 2.36; H2 0.78 -0.68 2.73; H3 -0.97 -0.35 2.75; H4 0.19 1.00 2.80; Al(s) -0.01 0.04 0.37"}, "run_times": ["a search for a fragment's poses with the learned potential PET-MAD (88 atoms): 101 s on 16 vCPUs (AMD EPYC).", "relaxations with a learned potential, and not DFT (88 atoms): 6 s on one shared H100.", "rev-vdW-DF2 relaxation of a slab, 5 runs (84 to 88 atoms): 24 to 237 s each on 16 vCPUs (AMD EPYC, Intel Xeon).", "rev-vdW-DF2 single point on a slab, with a search for lower electronic states, 3 runs (84 to 88 atoms): 22 to 335 s each on 16 vCPUs (AMD EPYC).", "r²SCAN+rVV10 single point on a slab, with a search for lower electronic states, 2 runs (84 to 88 atoms): 85 to 373 s each on 16 vCPUs (AMD EPYC, Intel Xeon).", "optB88-vdW single point on a slab, with a search for lower electronic states, 2 runs (84 to 88 atoms): 35 to 65 s each on 16 vCPUs (AMD EPYC).", "RPBE single point on a slab, with a search for lower electronic states, 2 runs (84 to 88 atoms): 26 to 93 s each on 16 vCPUs (AMD EPYC, Intel Xeon).", "rev-vdW-DF2 force constants of an adsorbate by finite differences in the DFT code (88 atoms): 279 s on 16 vCPUs (AMD EPYC)."]}